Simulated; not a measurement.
{"formula": "Cs2Bi2NpS6", "space_group": "C2/m", "property": "refractive index and optical absorption", "method": {"name": "r²SCAN+rVV10 by independent particles, moved to HSE06's gap, without excitons, local fields, phonons or spin–orbit coupling", "program": "dft", "known_error": "We have no test on magnets, and in our tests on 54 other crystals with direct gaps over 1.2 eV, it missed the refractive index measured below the gap by 3% on average."}, "notes": ["In a magnet one shift for all transitions is crude, and those within an ion's own shell, which colour many such crystals, are missing. With Bi and Np, spin–orbit coupling could lower the edge by anything from almost nothing to about 1.2 eV, and no value from this spectrum is corrected for that. If p, d or f levels of Bi and Np form a band edge, spin–orbit coupling mixes them, which can brighten a weak or forbidden transition, though not one that parity forbids, and can shrink the spread between polarisations. r²SCAN+rVV10 misplaces the f levels of Np, so the transitions from or to them are unreliable.", "Spin–orbit coupling, which is left out, splits a partly filled f shell, and may change the gap and this spectrum markedly.", "The onsets share the error of HSE06's gap. We have no test on such magnets, and in our tests on four magnetic dioxides of actinides HSE06 missed the measured gap by 0.3 eV on average.", "The remaining notes are on the crystal's structure and ground state.", "A partly filled 5f shell has several states in r²SCAN, and a calculation can end in one that is up to 0.1 eV per atom above the lowest, with another gap and another ranking of the magnetic orders.", "The ground state's moments on neptunium are the spins alone, without the orbital moments that spin–orbit coupling brings. The real moments on neptunium, and their order, may be quite different, or they may vanish.", "r²SCAN puts the filled 5f levels of neptunium too high and the empty ones too low, so the real gap may be much wider than r²SCAN's.", "r²SCAN+rVV10 can choose the wrong magnetic order, or give one to a crystal that really has none."], "values": {"refractive_index_at_long_wavelengths": 2.42, "electronic_permittivity": 5.88, "refractive_index_at_589_nm": 2.59, "refractive_index_at_589_nm_by_polarisation": {"perpendicular to the ab plane": 2.38, "along a": 2.69, "along b": 2.69}, "birefringence_at_long_wavelengths": 0.231, "birefringence_at_589_nm": 0.309, "abbe_number": null, "onset_of_direct_absorption_at_1_per_μm_eV": 2.57, "onset_above_band_gap_eV": 0.26, "onset_of_direct_absorption_at_10_per_μm_eV": 3.51, "direct_absorption_at_589_nm_per_μm": 0, "efficiency_of_an_ideal_solar_cell_0.5_μm_thick_by_direct_absorption_percent": 8.1}, "structure": {"cell": {"a": 7.035, "b": 12.18, "c": 8.561, "beta": 106.61}, "sites": [["Cs", "4g", 0, 0.1705, 0], ["Bi", "4h", 0, 0.3326, 0.5], ["Np", "2c", 0, 0, 0.5], ["S", "4i", 0.2555, 0, 0.3157], ["S", "8j", 0.2246, 0.1605, 0.6848]], "relaxed_in": "r²SCAN+rVV10", "starting_structure": "a calculated one from the Alexandria database"}, "ground_state": {"method": "r²SCAN+rVV10", "program": "dft", "energy_above_hull_meV_per_atom": 0, "magnetic_order": "antiferromagnetic"}, "notes_on_the_results": {"notes": ["Every transition is moved up by 0.96 eV, which makes the least direct gap 2.34 eV, as in HSE06. The band gap in HSE06 is 2.31 eV, and without phonons nothing is absorbed between the two.", "The transition across r²SCAN+rVV10's least direct gap is forbidden or nearly so: its Kane energy 2|p|²/m is under 0.01 eV. The first transition at that point whose mean Kane energy is 1 eV or more lies 2.19 eV higher.", "Some polarisation reaches 1 per μm at 2.55 eV, and at 3.48 eV all of them do, a spread of 0.93 eV. The first polarisation lies along a and the last perpendicular to the ab plane, 89° apart. In between, the strongest absorption falls back to 0.34 per μm, at 2.83 eV.", "Up to 9 eV, the mean ε₂, smoothed by 0.1 eV, has peaks of 13 at 5.0 eV and 4.5 at 8.7 eV.", "The mean index rises by 0.1835 from 656 to 486 nm, for an Abbe number of 8.7, which doesn't count, since the crystal absorbs at or near those wavelengths.", "Sunlight (AM1.5G) offers 8.8 mA/cm² above the band gap of 2.31 eV, of which a film 500 nm thick on a mirror, with no reflection at its front, absorbs 4.4. With only the radiative loss of a perfect absorber with that gap, a film's efficiency would be 8.1%.", "The remaining notes are on the crystal's structure and ground state.", "The spins lie 7.0 Å or more apart and hardly couple, so they would be paramagnetic at all but the lowest temperatures."]}, "run_times": {"this_property": ["HSE06 single point with band energies, 2 runs (22 atoms, 12 k-points, bands at 3 k-points, spin-polarised): 3.2 to 5.2 min each on 32 vCPUs (AMD EPYC).", "PBEsol+U single point, 2 runs (22 atoms, 4 k-points, spin-polarised): 30 to 39 s each on 4 vCPUs (Intel Xeon).", "PBEsol+U search for the lowest filling of the orbitals (22 atoms, 4 k-points, spin-polarised, light settings): 4.6 min on 4 vCPUs (Intel Xeon).", "r²SCAN+rVV10 single point with independent-particle optics, 2 runs (22 atoms, 72 k-points, spin-polarised): 3.5 min (1 k-point for the optics, 60 empty bands) and 76 min (146 empty bands, k·p interpolation between the k-points) on 16 vCPUs (Intel Xeon).", "Together these used 26 vCPU-hours."]}}